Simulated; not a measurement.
{"formula": "Na6CuCl8", "space_group": "I4/mmm", "property": "relaxed structure and formation energy", "method": {"name": "r²SCAN", "program": "dft", "known_error": "On oxides and halides in our tests, it missed measured formation enthalpies by 0.07 eV per atom and volumes by 1% on average. Its competing phases and elements may have used any of our builds. Put on one zero, their energies agreed within 0.13 meV per atom in nine of ten, but about one magnetic run in fifty ended in another state."}, "notes": ["A learned potential took the relaxation's first steps, and DFT finished it. No distortion of lower symmetry was looked for, except any that an order of spins or orbitals brings, so the crystal may be unstable against one.", "The hull is built from a list of measured and predicted phases of these elements, in the same method. Most of those were relaxed by a learned potential and then loosely by DFT, which in a few left the potential's cell as it was.", "In our tests the cohesive energies of 22 transition metals missed by 0.4 eV per atom on average, and a compound carries its elements' errors in proportion.", "A label such as Na1 counts that element's sites, in the structure's order.", "The formation energy is relative to bcc Na, fcc Cu and Cl₂ molecules.", "Its gap is called direct or indirect in the zone of the magnetic cell, which is twice as large as the crystal's primitive cell and folds its bands.", "r²SCAN can choose the wrong magnetic order, or give one to a crystal that really has none."], "caution": "Some of these results are doubtful; see the notes after them.", "structure": {"cell": {"a": 7.888, "c": 11.02}, "sites": [["Na", "4c", 0, 0.5, 0], ["Na", "8f", 0.25, 0.25, 0.25], ["Cu", "2a", 0, 0, 0], ["Cl", "4d", 0, 0.5, 0.25], ["Cl", "4e", 0, 0, 0.2087], ["Cl", "8h", 0.231, 0.231, 0]], "relaxed_in": "r²SCAN", "before_relaxation": {"source": "a calculated one from the Alexandria database", "space_group": "Fm-3m", "cell": {"a": 11.25}, "sites": [["Na", "24d", 0, 0.25, 0.25], ["Cu", "4a", 0, 0, 0], ["Cl", "8c", 0.25, 0.25, 0.25], ["Cl", "24e", 0.2219, 0, 0]]}}, "values": {"formation_energy_eV_per_atom": -1.808, "energy_above_hull_meV_per_atom": 21, "cohesive_energy_eV_per_atom": 3.19, "band_gap_eV": 0.56, "gap_is_direct": true, "least_direct_gap_eV": 0.56, "density_g_per_cm3": 2.35, "volume_Å3_per_atom": 22.85, "magnetic_order": "antiferromagnetic", "kind_of_order_is_decided_in_this_method": true, "net_moment_μB_per_formula_unit": 0.0, "dimensions_of_bonding": 3, "is_polar": false, "nearest_neighbours_Å": {"Cu–Cl": 2.3, "Na–Cl": 2.76}, "neighbours": {"Na1": "6 Cl (2 at 2.76 and 4 at 2.80 Å) [NaCl₆ octahedron, angles 81 to 99°]", "Na2": "6 Cl (2 at 2.76, 2 at 2.79 and 2 at 2.83 Å) [NaCl₆ octahedron, angles 76 to 104°]", "Cu": "6 Cl (2 at 2.30 and 4 at 2.58 Å, the nearest two 180° apart) [CuCl₆ octahedron, uneven bonds]", "Cl1": "6 Na (2 at 2.76 and 4 at 2.79 Å)", "Cl2": "1 Cu at 2.30 Å and 4 Na at 2.83 Å", "Cl3": "1 Cu at 2.58 Å and 4 Na (2 at 2.76 and 2 at 2.80 Å)"}, "shortest_distances_of_other_pairs_Å": {"Na–Na": 3.92, "Na–Cu": 3.92}, "lowest_mixture_of_other_formulas": [{"formula": "NaCl", "space_group": "Fm-3m", "share_of_atoms": 0.8, "formation_energy_eV_per_atom": -2.098, "structure_is_from": "the Materials Project"}, {"formula": "CuCl2", "space_group": "C2/m", "share_of_atoms": 0.2, "formation_energy_eV_per_atom": -0.755, "structure_is_from": "the Materials Project"}], "energy_above_that_mixture_meV_per_atom": 21}, "notes_on_the_results": {"notes": ["The crystal's relaxation began in space group Fm-3m with 15 atoms in the primitive cell, and didn't keep that symmetry.", "Through its 6 Cl, each Na shares edges with 8 Na and 2 Cu, and corners with 6 Na (Na–Cl–Na 161 to 180°). Through its 6 Cl, Cu shares edges with 12 Na.", "No other structure of this formula was found to lie lower.", "Without a U, the gap in r²SCAN of a compound with moments on an open d shell can be several times too narrow."]}, "run_times": {"relaxation_and_ground_state": ["The learned potential PET-MAD, first guess at the structure, which DFT may not use (15 atoms): 13 s on 4 vCPUs (Intel Xeon).", "r²SCAN single point, 8 runs (15 atoms): from 10 s (4×4×4 k-mesh, light settings) to 32 s (5×5×5 k-mesh, spin-polarised) on 4 vCPUs (Intel Xeon), summing to 2.6 min.", "r²SCAN single point, 6 runs (spin-polarised): from 5 s (15 atoms, 7×7×7 k-mesh) to 11 s (30 atoms, 32 k-points, light settings) on 16 vCPUs, summing to 51 s.", "r²SCAN relaxation, 4 runs (spin-polarised): from 10 s (15 atoms, 5×5×5 k-mesh, 3 steps) to 36 s (30 atoms, 36 k-points, 7 steps) on 16 vCPUs (Intel Xeon), summing to 74 s.", "r²SCAN single point with band energies, 2 runs (30 atoms, 64 k-points, spin-polarised): 26 s (bands at 64 k-points) and 37 s (bands at 17 k-points) on 16 vCPUs.", "Together these used 61 vCPU-minutes."]}}